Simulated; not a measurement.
{"formula": "BaCa(BO3)F", "space_group": "Cm", "property": "electronic permittivity and Born charges", "method": {"name": "HSE06 perturbation theory, with the ions held, on the structure from r²SCAN", "program": "dft", "known_error": "In our tests of HSE06 on 19 crystals without moments, the electronic permittivity was typically 2% from the measured one, and at worst 35% too low."}, "notes": ["The indices and the reflectance, at normal incidence, hold well below the gap and above the vibrations, and the polarisability is by Clausius and Mossotti's relation. A single permittivity is a mean over directions, and the single index and the reflectance follow from the mean electronic permittivity. The principal indices are listed lowest first, and the birefringence is their spread.", "Tensors have x along a and y in the plane of a and b, and a Born tensor is that of the atom at its site's listed position, with a row for each direction of the field. An element's sites are numbered in the structure's order.", "The structure's stability wasn't tested in HSE06.", "The remaining notes are on the crystal's structure and ground state.", "The gap in r²SCAN is typically 20 to 30% too narrow, by our tests."], "values": {"electronic_permittivity": 2.71, "refractive_index": 1.65, "principal_refractive_indices": [1.617, 1.656, 1.664], "birefringence": 0.048, "reflectance_below_the_gap": 0.06, "electronic_polarisability_Å3_per_formula_unit": 8.88, "electronic_permittivity_tensor": [[2.74, 0, -0.02], [0, 2.77, 0], [-0.02, 0, 2.62]], "born_charges_e": [{"site": "Ba1", "mean": 2.65, "tensor": [[2.7, 0, -0.12], [0, 2.41, 0], [-0.15, 0, 2.84]]}, {"site": "Ba2", "mean": 2.66, "tensor": [[2.44, 0.09, 0.1], [0.1, 2.58, -0.09], [0.12, -0.12, 2.95]]}, {"site": "Ca1", "mean": 2.32, "tensor": [[2.32, 0, 0.16], [0, 2.46, 0], [0.11, 0, 2.19]]}, {"site": "Ca2", "mean": 2.35, "tensor": [[2.48, 0.01, 0.05], [-0.02, 2.41, -0.07], [0.03, -0.04, 2.15]]}, {"site": "B1", "mean": 1.9, "tensor": [[1.69, 0, -1.19], [0, 2.66, 0], [-1.24, 0, 1.35]]}, {"site": "B2", "mean": 1.96, "tensor": [[2.8, 0.01, -0.06], [0.03, 2.81, -0.08], [-0.04, -0.05, 0.26]]}, {"site": "O1", "mean": -1.89, "tensor": [[-2.04, 0, 0.54], [0, -1.89, 0], [0.6, 0, -1.75]]}, {"site": "O2", "mean": -1.87, "tensor": [[-2.07, -0.39, -0.05], [-0.42, -2.32, -0.01], [-0.03, 0, -1.21]]}, {"site": "O3", "mean": -1.88, "tensor": [[-1.94, 0.26, 0.01], [0.26, -2.49, 0.02], [0, 0.01, -1.21]]}, {"site": "O4", "mean": -1.91, "tensor": [[-1.71, 0.3, 0.24], [0.3, -2.44, -0.26], [0.22, -0.28, -1.58]]}, {"site": "O5", "mean": -1.87, "tensor": [[-2.58, 0.06, -0.01], [0.09, -1.77, 0.06], [0, 0.02, -1.26]]}, {"site": "F1", "mean": -1.28, "tensor": [[-1.29, 0, 0.03], [0, -0.93, 0], [0.07, 0, -1.61]]}, {"site": "F2", "mean": -1.29, "tensor": [[-1.13, 0.14, 0.01], [0.15, -1.15, -0.02], [0, -0.03, -1.59]]}]}, "structure": {"cell": {"a": 8.765, "b": 15.895, "c": 4.416, "beta": 90.7}, "sites": [["Ba", "2a", 0, 0, 0], ["Ba", "4b", 0.0787, 0.3493, 0.9376], ["Ca", "2a", 0.3355, 0, 0.4915], ["Ca", "4b", 0.4087, 0.3056, 0.438], ["B", "2a", 0.7094, 0, 0.4642], ["B", "4b", 0.2192, 0.1629, 0.4529], ["O", "2a", 0.5911, 0, 0.6681], ["O", "4b", 0.1203, 0.0951, 0.4675], ["O", "4b", 0.1611, 0.244, 0.4469], ["O", "4b", 0.2696, 0.4252, 0.3634], ["O", "4b", 0.3756, 0.1508, 0.445], ["F", "2a", 0.3102, 0, 0.9904], ["F", "4b", 0.4001, 0.3069, 0.9365]], "relaxed_in": "r²SCAN", "starting_structure": "a calculated one from the Alexandria database"}, "ground_state": {"method": "r²SCAN", "program": "dft", "energy_above_hull_meV_per_atom": 7, "magnetic_order": "none"}, "run_times": {"this_property": ["HSE06 single point (21 atoms, 12 k-points): 10 s on 16 vCPUs (AMD EPYC).", "HSE06 DFPT permittivity and Born charges with their ground state (21 atoms, 12 k-points, further k-points of its own for the field's response): 66 s on 16 vCPUs (AMD EPYC).", "Together these used 20 vCPU-minutes."]}}